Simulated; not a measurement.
{"formula": "PrBi2O4Br", "space_group": "P4/mmm", "property": "band gap", "method": {"name": "HSE06, without phonons or spin–orbit coupling, but for the values that name the coupling", "program": "our DFT code", "known_error": "In our tests on 56 compounds of Tl, Pb or Bi, HSE06 without spin–orbit coupling missed the measured gap by 0.5 eV on average, and was usually too wide."}, "notes": ["Real 4f levels can lie within the gap, and absorb light below it.", "In our tests on 16 gaps under 4 eV, HSE06 with the coupling was 0.2 eV narrower than measured on average, and it can be 1 eV narrower in an ionic crystal.", "The remaining notes are on the crystal's structure and ground state.", "Pr is calculated as trivalent, with its 4f electrons held in the core, so their moment and levels are left out. Its PAW file is pslibrary's, regenerated with an added f projector that was set by agreement with VASP.", "Pr's filled 4f level can really lie above the anions' bands, and narrow the gap greatly. Pr₂O₃'s measured optical gap is 3.9 eV (quoted by Boust et al., arXiv:2110.00400), while in our test HSE06 gave 5.3 with Pr's 4f shell frozen.", "The ground state's values with spin–orbit coupling are our DFT code's without it, plus the changes that VASP finds in r²SCAN, since our DFT code can't add it with our PAW files that hold 4f electrons in the core."], "caution": "The crystal's structure or ground state is in some doubt; see the notes after the results.", "structure": {"cell": {"a": 3.96, "c": 9.371}, "sites": [["Pr", "1a", 0, 0, 0], ["Bi", "2h", 0.5, 0.5, 0.2731], ["O", "4i", 0, 0.5, 0.1592], ["Br", "1b", 0, 0, 0.5]], "relaxed_in": "r²SCAN", "starting_structure": "a measured one from the Crystallography Open Database"}, "values": {"band_gap_eV": 2.1, "gap_type": "indirect", "valence_top_at": "R", "conduction_bottom_at": "Γ", "least_direct_gap_eV": 2.81, "least_direct_gap_at": "Γ", "band_gap_with_spin_orbit_eV": 1.93, "least_direct_gap_with_spin_orbit_eV": 2.67}, "ground_state": {"method": "r²SCAN", "program": "our DFT code", "energy_above_hull_meV_per_atom": 0, "band_gap_eV": 1.63, "band_gap_with_spin_orbit_eV": 1.46, "magnetic_order_without_4f_moments": "none"}, "notes_on_the_results": {"notes": ["The gap with spin–orbit coupling is HSE06's, less the 0.17 eV that the coupling takes from the gap in VASP's r²SCAN on this structure. That is only an estimate, and may be too wide, since VASP's band edges weren't searched for. The least direct gap with it is estimated in the same way. The coupling can't be added in our DFT code, since our PAW files with 4f electrons in the core are only scalar-relativistic.", "The remaining notes are on the crystal's structure and ground state.", "The ground state's band edges weren't searched for again with spin–orbit coupling, so its gap with that may be too wide."]}, "run_times": {"this_property": ["Our DFT code, HSE06 single point with band energies (8 atoms, 64 k-points, bands at 1 k-point): 32 s on 16 vCPUs (AMD EPYC)."]}}